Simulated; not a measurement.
{"formula": "Ni3Al", "space_group": "Pm-3m", "property": "sound speeds, the Debye temperature, and rough estimates of the thermal conductivity", "method": {"name": "Christoffel's equation for sound, starting from the crystal as relaxed in optB88-vdW", "program": "VASP 6.6.1", "run_in": "optB88-vdW", "by_quantity": ["Debye temperature, longitudinal speed of sound, transverse speed of sound: optB88-vdW, from the elastic constants"], "in_general": "The elastic constants, from strained cells in the ground state's own method, give the speeds and the Debye temperature. Cahill's model gives the conductivity of a glass, and Slack's formula a rough one for the crystal, with no scattering calculated and the anharmonicity guessed from Poisson's ratio. In our test on 51 measured crystals, with r²SCAN's elastic constants, Slack's was typically off by a factor of 2.6, either way. The ground state's own program gives the stresses. Our own scripts fit the elastic constants to them, and apply the published formulas."}, "values": {"longitudinal_sound_speed_of_a_polycrystal_in_km/s": 6.3, "shear_sound_speed_of_a_polycrystal_in_km/s": 3.35, "Debye_mean_of_the_sound_speeds_in_km/s": 3.69, "highest_sound_speed_in_any_direction_in_km/s": 6.82, "lowest_sound_speed_in_any_direction_in_km/s": 2.53, "acoustic_impedance_of_a_polycrystal_in_MRayl": 47.1, "Debye_temperature_from_the_elastic_constants_in_K": 490, "least_lattice_thermal_conductivity_at_300_K_by_Cahill's_model_in_W/(m_K)": 1.2, "lattice_thermal_conductivity_at_300_K_by_Slack's_formula_in_W/(m_K)": null}, "structure": {"cell": {"a": 3.56}, "sites": [["Ni", "3c", 0, 0.5, 0.5], ["Al", "1a", 0, 0, 0]], "relaxed_in": "optB88-vdW", "starting_structure": "a calculated one from the Materials Project"}, "notes_on_the_results": {"notes": ["Sound, from the elastic constants by VASP's optB88-vdW: in a polycrystal 6.30 km/s lengthwise and 3.35 in shear, from a bulk modulus of 184 GPa, a shear modulus of 84.1 GPa and a density of 7.47 g/cm³. Its acoustic impedance is 47.1 MRayl.", "The three waves' speeds in km/s are 5.76, 4.06 and 4.06 along a. Over all directions they range from 2.53 to 6.82.", "Debye temperature: 490 K, from a mean speed of 3.69 km/s, which is over the single crystal's directions and weights the slowest waves most.", "Cahill's model gives 1.20 W/(m K) at 300 K for the conductivity that its lattice would have as a glass, which is roughly the least that it could have.", "In optB88-vdW it is a metal, whose electrons carry and scatter heat, so Slack's estimate is left out."]}, "run_times": {"this_calculation": ["The learned potential PET-OMat, finite-difference Hessian to precondition DFT's relaxation, 3 runs (4 atoms): 1 s each on 4 vCPUs (AMD EPYC), summing to 3 s.", "VASP, optB88-vdW relaxation in a fixed cell for the elastic constants, 3 runs (4 atoms, 21×21×21 k-mesh, spin-polarised, 1 step): 2.0 to 17 min each on 16 vCPUs (AMD EPYC), summing to 34 min.", "Together these used 9.0 vCPU-hours."]}}